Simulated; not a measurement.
{"formula": "SrRhPdSb2", "space_group": "P4/nmm", "property": "electric field gradients and quadrupole couplings", "method": {"name": "r²SCAN", "program": "our DFT code", "known_error": "In our tests on 74 crystals, 83 quadrupole couplings of various elements lay typically 10% from the measured ones, and within 25% four times in five, though small ones can be far off."}, "notes": ["The gradients are for atoms at rest. Vzz is the tensor's principal value of largest size. A coupling is the size of eQVzz/h, for the isotope's tabulated quadrupole moment Q (Stone, IAEA, INDC(NDS)-0833, 2021). A site's number counts its element's sites in the structure's order.", "Spin–orbit coupling is left out, which can move the gradients at and beside Sb. In our tests it moved some heavy elements' by next to nothing, and Bi's in Bi₂Se₃ by over half.", "The gradient at Pd is what is left of large parts that cancel. In our repeats of gradients over 0.3 × 10²¹ V/m² that passed our other checks, our DFT code's and VASP's sizes differed by over a quarter at 3 of 36 sites of Pd and 12 of 55 of Pt."], "caution": "Some of these results are doubtful; see the notes after them.", "structure": {"origin_choice": 2, "cell": {"a": 4.678, "c": 10.382}, "sites": [["Sr", "2c", 0.25, 0.25, 0.2467], ["Rh", "2c", 0.25, 0.25, 0.6165], ["Pd", "2a", 0.75, 0.25, 0], ["Sb", "2b", 0.75, 0.25, 0.5], ["Sb", "2c", 0.25, 0.25, 0.8685]], "relaxed_in": "r²SCAN", "starting_structure": "a calculated one from the Open Quantum Materials Database"}, "values": {"sites": {"Sr": {"Vzz_1e21_V_per_m2": 0.83, "asymmetry": 0.0, "isotope": "87Sr", "quadrupole_coupling_size_MHz": 6.14, "highest_NQR_line_MHz": 1.02}, "Rh": {"Vzz_1e21_V_per_m2": -3.42, "asymmetry": 0.0}, "Pd": {"Vzz_1e21_V_per_m2": 1.66, "asymmetry": 0.0, "isotope": "105Pd", "quadrupole_coupling_size_MHz": 26.5, "highest_NQR_line_MHz": 7.96}, "Sb1": {"Vzz_1e21_V_per_m2": -15.9, "asymmetry": 0.0, "Vzz_axis": "along c", "isotope": "121Sb", "quadrupole_coupling_size_MHz": 209, "highest_NQR_line_MHz": 62.6}, "Sb2": {"Vzz_1e21_V_per_m2": 1.63, "asymmetry": 0.0, "Vzz_axis": "along c (towards a neighbouring Rh)", "isotope": "121Sb", "quadrupole_coupling_size_MHz": 21.5, "highest_NQR_line_MHz": 6.44}}}, "ground_state": {"method": "r²SCAN", "program": "our DFT code", "energy_above_hull_meV_per_atom": 0, "magnetic_order": "none"}, "notes_on_the_results": {"notes": ["By Löwdin's projections, Sb1's p orbital along the axis of Vzz holds 1.25 electrons, and the two across it 1.04 each on average; Sb2's p orbital along the axis of Vzz holds 1.12 electrons, and the two across it 1.19 each on average. These counts move charge from anions to cations, so they compare only between sites with like neighbours, and to about 0.03 electron. In our tests such counts followed large changes of a gradient, but not always those of about 10%.", "At Sr, Rh and Pd, a coarser mesh of k-points may change the gradient by up to a quarter, or by 0.04 × 10²¹ V/m² where it is small."]}, "run_times": {"this_property": ["Our DFT code, r²SCAN single point with electric field gradients (10 atoms, 1,800 k-points): 17 s on 16 vCPUs (AMD EPYC).", "Our DFT code, r²SCAN single point with electric field gradients (10 atoms, 784 k-points): 33 s on 4 vCPUs (AMD EPYC).", "Our DFT code, r²SCAN single point (10 atoms, 384 k-points): 34 s on 4 vCPUs (AMD EPYC).", "Together these used 9.0 vCPU-minutes."]}}